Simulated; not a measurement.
{"formula": "La2ScZn", "space_group": "Imm2", "property": "magnetic ground state among collinear orders", "method": {"name": "r²SCAN", "program": "dft", "known_error": "On metals with no moment on V to Ni or in an f shell in our tests, it told rightly whether a magnet has a net moment or is an antiferromagnet in 4 of 7, gave moments to 7 of 18 that have no magnetic order, and made weak magnets' moments several times too large. Its competing phases and elements may have used any of our builds. Put on one zero, their energies agreed within 0.13 meV per atom in nine of ten, but about one magnetic run in fifty ended in another state."}, "notes": ["The moments are spins alone, and a site's is that within a sphere whose radius is about 0.4 of its atom's shortest bond.", "A label such as La1 counts that element's sites, in the structure's order."], "caution": "Some of these results are doubtful; see the notes after them.", "structure": {"cell": {"a": 3.689, "b": 5.436, "c": 11.29}, "sites": [["La", "2a", 0, 0, 0], ["La", "2b", 0, 0.5, 0.2077], ["Sc", "2a", 0, 0, 0.4221], ["Zn", "2b", 0, 0.5, 0.7378]], "relaxed_in": "r²SCAN", "starting_structure": "a calculated one from the Alexandria database"}, "values": {"magnetic_order": "antiferromagnetic", "kind_of_order_is_decided_in_this_method": false, "net_moment_μB_per_formula_unit": 0.0, "site_moments_μB": {"La1": [0.09, -0.09], "La2": [0.06, -0.06], "Sc": [0.09, -0.09]}, "list_of_orders": [{"order": "the ground state's order", "energy_meV_per_magnetic_atom": -3.0}, {"order": "no moments", "energy_meV_per_magnetic_atom": 0}]}, "ground_state": {"method": "r²SCAN", "program": "dft", "energy_above_hull_meV_per_atom": 56}, "notes_on_the_results": {"notes": ["By their coarse meshes of k-points, the list's energies can be several meV off.", "The magnetic order is undecided, since the lowest states are too close to rank with confidence. The values are for one of them. Spins are opposed in half of the La1–Sc pairs at 3.40 Å and in half of the La1–La2 pairs at 3.59 Å. The spins form (011) layers 1.4 to 2.1 Å apart, three up and three down. Only some starts reach its moments, and DFT often gives such a metal moments that the real one lacks, so this one's may not be real.", "This is the lowest state found from seven collinear starts. The list's distances and energies, per La or Sc atom, are from rougher runs with fewer k-points, on the structure relaxed from parallel spins. With the full k-points, and relaxed only where that promised a gain, this state lies 2.4 meV per La or Sc atom below the state without moments. Relaxing this order promised next to no gain, so its structure is the one to which the parallel start relaxed."]}}